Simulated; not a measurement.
{"step": "Al(N(CH3)2)2* + TiI4* → Al(N(CH3)2)2I* + TiI3*", "face": "Al₃Ti(110)", "about": "Part of a network of reactions for the thermal atomic layer deposition of Al3Ti on itself. The slab was cut from the crystal at rev-vdW-DF2's lattice (a = 3.833, c = 8.610 Å), and is 8.1 Å thick, with its lowest 57% of atoms held and Al outermost. In rev-vdW-DF2 it had the lowest surface energy of 23 endings of 9 low-index faces that aren't polar, each in its smallest cell, at chemical potentials midway between those of the film's equilibria with its two neighbouring solids. In rev-vdW-DF2's tests of this slab with Cl, CO and an adatom, a finer k-mesh than the energies' moved an energy of adsorption by up to 0.03 eV (1.9%), a wider cell (where the site was the same) by 0.007 eV (0.5%), and more held layers by 0.07 eV (4.5%), where the percentages are of those energies' mean size.", "method": "Plane-wave PAW DFT in our DFT code. rev-vdW-DF2 made the structures and vibrations, from starts that learned potentials proposed, and r²SCAN+rVV10, optB88-vdW and RPBE are single points on those structures. optB88-vdW is close kin to rev-vdW-DF2, so their agreement shows little, and RPBE has no dispersion, so it binds large fragments too weakly. A star marks what is adsorbed. Each fragment is alone in its cell on a clean face, where a film that grows is crowded and rough. Energies are electronic, with no zero-point energy unless they say so. The slab is Al88Ti24, with its lowest 64 atoms held, in a cell of 1.87 nm² by 25 Å, with a dipole correction. Its k-mesh is 2×2 shifted for structures and 2×2 shifted for energies, which are extrapolated from a Gaussian smearing of 0.2 eV. Each energy had a search for lower electronic states. rev-vdW-DF2's also tested for a magnet, and the other methods have spin only where it found one. Wavenumbers are with the slab held still, so by the reduced mass the stretch of a bond to one of its atoms is too low, by up to about half where that atom is much the lighter. Reactants and products are each at their lowest found, and apart, from runs that aren't among those timed here. For a metal complex that any cycle doses, a whole silane, H2, O2, O3 and N2O, that is only among the forms in which it lands from the gas. Atoms count as bonded within 1.22 times the sum of their covalent radii plus 0.1 Å, and hollows of different stacking aren't told apart.", "search": "The learned potential PET-MAD began 18 scans and 40 guesses with the bonds half made, and refined the lowest, which it also tried at 24 other places. Another learned potential climbed from 32 copies of the lowest tops. DFT tried 3 of the lowest paths, and a lower one may exist. Moves between sites and conformers are taken to be faster than the step. One calculator jumped between all these structures, which is the likely cause of any warning on its trajectory's energy.", "known_errors": ["Against 15 barriers of small molecules on Ru, Rh, Ir and NiAl, derived from measurements (three are those of functionals that match molecular beams, one of them RPBE), the mean absolute error was 0.41 eV (46% of the mean size) in rev-vdW-DF2, 0.50 (55%) in r²SCAN+rVV10, 0.35 (39%) in optB88-vdW and 0.16 (18%) in RPBE. On average rev-vdW-DF2 put the 7 from the gas 0.56 eV (77%) too low, the 5 splittings on the surface 0.29 eV (31%) too low and the 3 recombinations 0.28 eV (22%) too high. In rev-vdW-DF2, 29 differences between them of over 0.2 eV (0.87 on average) were 58% off, and 86% had the right sign. So rev-vdW-DF2 missed our pass mark (0.2 eV and 25%, with differences under 50% off and 85% right in sign). RPBE met it. Trends between faces are barely tested. No measured case had a halogen, a precursor or a large ligand, or was on Mo or a silicide.", "In all 26 whole reactions that were checked against tabulated enthalpies (of metal halides, carbonyls and RuO₄), all four methods put the way from the gaseous precursor to the film too far uphill, by a mean 1.6 to 1.9 eV a molecule (47% to 57% of the mean size). Their spread doesn't show this error, and how it's shared among the steps is unknown.", "A random 162 steps were searched again on PET-MAD alone, about three times as hard and from another seed. In rev-vdW-DF2 its top was over 0.1 eV lower (about 14% of a typical barrier) in 24, and that much higher in 11. Only 10 of the lower ones were converged saddles that lead to the products, and those were at most 0.5 eV lower.", "As a test of the program alone, VASP made r²SCAN+rVV10 single points on the same structures for 1099 steps of smaller fragments without spin. Its barriers differed from our DFT code's by a mean 0.004 eV (0.6% of their mean size), and by at most 0.03."], "outcome": "The top is a saddle that was converged on DFT's forces, with a negative curvature along its mode. DFT relaxations from its two sides gave the structures before and after it. Those could stop at 0.05 eV/Å, so either may be a shelf and no true minimum. It's the highest point of a path of several stages, not all of which DFT followed.", "top_above_the_reactants_eV": {"rev-vdW-DF2": 0.18, "r²SCAN+rVV10": 0.24, "optB88-vdW": 0.15, "RPBE": 0.46, "range": "0.31 eV, 120% of their mean size (0.09 eV without RPBE)"}, "reaction_energy_eV": {"rev-vdW-DF2": -0.25, "r²SCAN+rVV10": -0.23, "optB88-vdW": -0.27, "RPBE": -0.14, "range": "0.13 eV, 58% of their mean size (0.04 eV without RPBE)", "signs": "agree"}, "rates": {"about": "By transition-state theory, at kT/h over the highest in free energy of the top and the two sides, with no tunnelling, diffusion or count of equivalent paths. Where two fragments meet, a constant is per site, and is to be multiplied by both coverages. The adsorbate's atoms vibrate harmonically on a rigid slab, with imaginary modes and those under 50 cm⁻¹ raised to that, which understates the entropy of what is loosely bound.", "°C": [200, 300, 400], "forward": {"rev-vdW-DF2_zero_point_change_to_the_top_eV": 0.01, "rev-vdW-DF2_prefactor_over_the_top_at_300_°C_per_s": "1.0e+12", "log10_rate_constant_per_s": {"rev-vdW-DF2": [10.0, 10.3, 10.5], "r²SCAN+rVV10": [9.3, 9.7, 10.1], "optB88-vdW": [10.3, 10.6, 10.8], "RPBE": [7.0, 7.9, 8.5], "range": [3.3, 2.7, 2.3], "range_without_RPBE": [1.0, 0.9, 0.7]}}, "backward": {"rev-vdW-DF2_zero_point_change_to_the_top_eV": -0.02, "rev-vdW-DF2_prefactor_over_the_top_at_300_°C_per_s": "1.4e+12", "log10_rate_constant_per_s": {"rev-vdW-DF2": [7.8, 8.6, 9.1], "r²SCAN+rVV10": [7.3, 8.1, 8.8], "optB88-vdW": [7.9, 8.6, 9.2], "RPBE": [5.9, 7.0, 7.8], "range": [2.0, 1.6, 1.4], "range_without_RPBE": [0.6, 0.5, 0.4]}}}, "in_rev-vdW-DF2": {"apart": {"Al(N(CH3)2)2*": "Al to 4 Al and 1 Ti; N to 1 Al (×2)", "TiI4*": "Ti to 4 Al and 1 Ti; I to 1 Al (×4)", "Al(N(CH3)2)2I*": "Al to 4 Al and 1 Ti; N to 1 Al (×2)", "TiI3*": "Ti to 4 Al and 1 Ti; I to 1 Al (×2); I to 2 Al"}, "along_the_path": {"before": {"eV_against_the_top_on_the_structures_mesh": -0.12, "parting_Ti20–I21_Å": 2.87, "forming_Al1–I21_Å": 4.9, "bonded": "Al to 3 Al and 1 Ti; N to 1 Al (×2); Ti to 4 Al and 1 Ti; I to 1 Al (×4)"}, "top": {"eV_against_the_top_on_the_structures_mesh": 0.0, "parting_Ti20–I21_Å": 2.91, "forming_Al1–I21_Å": 3.49, "bonded": "Al to 3 Al and 1 Ti; N to 1 Al (×2); Ti to 4 Al and 1 Ti; I to 1 Al (×3)"}, "after": {"eV_against_the_top_on_the_structures_mesh": -0.11, "parting_Ti20–I21_Å": 3.5, "forming_Al1–I21_Å": 2.72, "bonded": "Al to 4 Al and 1 Ti; N to 1 Al (×2); Ti to 4 Al and 1 Ti; I to 1 Al (×2); I to 2 Al"}}, "at_the_top": {"bonds_to_the_slab_Å": {"Al1–Ti(s)": [2.64], "Al1–Al(s)": [2.71, 2.76, 3.04], "N6–Al(s)": [2.09], "N15–Al(s)": [2.06], "Ti20–Ti(s)": [2.85], "Ti20–Al(s)": [2.94, 3.0, 3.05, 3.12], "I22–Al(s)": [2.73], "I23–Al(s)": [2.76], "I24–Al(s)": [2.87]}, "own_bonds_Å": {"Al1–N6": 1.99, "C2–N6": 1.48, "N6–C7": 1.48, "Al1–N15": 1.98, "C11–N15": 1.48, "N15–C16": 1.48, "Ti20–I21": 2.91, "Ti20–I22": 2.94, "Ti20–I23": 2.88, "Ti20–I24": 2.87}, "bader_charge_e": -2.08, "bader_charges_e": {"Al1": 1.12, "C2": 0.3, "N6": -1.49, "C7": 0.28, "C11": 0.29, "N15": -1.51, "C16": 0.29, "Ti20": 1.09, "I21": -0.59, "I22": -0.65, "I23": -0.64, "I24": -0.62}, "work_function_eV": {"clean": 4.31, "with_it": 4.1}, "d_band_centre_of_the_bonded_atoms_when_clean_eV": 1.23, "moment_of_the_cell_μB": 0.71, "largest_move_of_a_slab_atom_Å": 0.21, "wavenumbers_cm-1": "19i 25 31 41 60 66 71 73 76 82 84 87 90 96 113 138 154 162 166 179 193 198 200 223 232 253 263 270 283 350 353 357 404 435 495 508 872 881 1008 1014 1070 1073 1079 1087 1130 1132 1191 1200 1380 1384 1403 1408 1412 1414 1426 1432 1439 1448 1455 1458 2886 2896 2899 2903 2945 2950 2958 2959 2963 2989 2997 3009", "structure_Å": "Al1 0.00 0.00 1.33; C2 -0.34 2.56 2.99; H3 -1.31 2.71 2.51; H4 -0.49 2.11 3.98; H5 0.12 3.56 3.13; N6 0.55 1.72 2.15; C7 1.86 1.66 2.83; H8 2.55 0.97 2.31; H9 1.75 1.29 3.86; H10 2.34 2.66 2.86; C11 -2.58 0.19 2.82; H12 -2.67 1.14 2.28; H13 -2.22 0.38 3.84; H14 -3.59 -0.25 2.89; N15 -1.67 -0.74 2.11; C16 -1.68 -2.02 2.86; H17 -2.71 -2.40 2.93; H18 -1.07 -2.78 2.35; H19 -1.27 -1.88 3.87; Ti20 4.51 -3.40 1.65; I21 1.94 -2.56 2.71; I22 5.24 -0.78 2.77; I23 3.82 -5.95 2.81; I24 7.14 -4.02 2.62; Ti(s) 0.36 -0.20 -1.28; Al(s) -2.19 -1.06 0.14; Al(s) 0.65 2.42 0.18; Al(s) 0.10 -2.69 -0.09; Ti(s) 4.61 -3.55 -1.19; Al(s) 7.02 -2.74 0.05; Al(s) 2.19 -4.37 0.01; Al(s) 4.88 -0.95 0.07; Al(s) 4.36 -6.11 0.10"}}, "notes": ["Whatever has over nine atoms other than H is in a wider cell than the rest. Each energy is taken against its own cell's clean slab."], "doubts": ["Some of these results are doubtful; see the notes after them."], "notes_on_the_results": {"doubts": ["TiI4* has a moment in r²SCAN+rVV10 that differs from rev-vdW-DF2's by over 2 μB, so that energy may include the slab's own magnetism.", "The top has a moment in r²SCAN+rVV10 that differs from rev-vdW-DF2's by over 2 μB, so that energy may include the slab's own magnetism."]}, "run_times": ["a search for a fragment's poses with the learned potential PET-MAD (131 atoms): 1,146 s on 16 vCPUs (Intel Xeon).", "a search for a step's saddles with the learned potential PET-MAD (136 atoms): 3,272 s on 16 vCPUs (Intel Xeon).", "rev-vdW-DF2 search for a saddle and its ends in our DFT code, with the learned potential PET-MAD choosing the steps, 2 runs (136 atoms): 1,022 to 1,816 s each on 16 vCPUs (AMD EPYC).", "rev-vdW-DF2 relaxation of a slab in our DFT code (112 atoms): 39 s on 16 vCPUs (AMD EPYC).", "rev-vdW-DF2 single point on a slab in our DFT code, with a search for lower electronic states, 3 runs (112 to 136 atoms): 31 to 257 s each on 16 vCPUs (AMD EPYC).", "r²SCAN+rVV10 single point on a slab in our DFT code, with a search for lower electronic states, 2 runs (112 to 136 atoms): 267 to 490 s each on 16 vCPUs (Intel Xeon).", "optB88-vdW single point on a slab in our DFT code, with a search for lower electronic states, 2 runs (112 to 136 atoms): 34 to 319 s each on 16 vCPUs (AMD EPYC).", "RPBE single point on a slab in our DFT code, with a search for lower electronic states, 2 runs (112 to 136 atoms): 22 to 147 s each on 16 vCPUs (AMD EPYC).", "searches for saddles and their ends with a learned potential, and not DFT (136 atoms): 40 s on one shared H100.", "rev-vdW-DF2 force constants of an adsorbate by finite differences in our DFT code, 4 runs (136 atoms): 1,603 to 1,751 s each on 16 vCPUs (AMD EPYC, Intel Xeon)."]}